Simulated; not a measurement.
{"formula": "C2H3N3S", "space_group": "P2_1/c", "property": "band gap", "method": {"name": "HSE06, without phonons or spin–orbit coupling, but for the values that name the coupling", "program": "dft", "known_error": "In our tests on crystals of molecules or rare-gas atoms, HSE06's gap was 2 to 4.6 eV narrower than our G₀W₀'s and 3.8 narrower than one measured band gap, though 0.3 above one edge of absorption."}, "notes": ["HSE06's band edges were sought on its k-mesh, at points where the ground state's bands lie at or near their edges, and where its own levels pointed to a narrower gap. So a place that symmetry doesn't fix is usually taken from those bands, and is only rough.", "Coordinates of k are in the reciprocal axes of the conventional cell."], "values": {"band_gap_eV": 4.54, "gap_type": "indirect, but nearly direct", "valence_top_at": "near k = (0.11, 0, −0.4)", "conduction_bottom_at": "near k = (0.46, 0, −0.37)", "least_direct_gap_eV": 4.55, "least_direct_gap_at": "near k = (0.44, 0, −0.3)", "band_gap_with_spin_orbit_eV": 4.54}, "structure": {"cell": {"a": 5.468, "b": 13.285, "c": 6.304, "beta": 122.04}, "sites": [["C", "4e", 0.1091, 0.1706, -0.0012], ["C", "4e", 0.3527, 0.5916, 0.679], ["H", "4e", 0.3048, 0.2093, 0.0433], ["H", "4e", 0.2665, 0.073, 0.4938], ["H", "4e", 0.3017, 0.0084, 0.7583], ["N", "4e", 0.078, 0.1231, 0.1624], ["N", "4e", 0.1838, 0.5783, 0.4339], ["N", "4e", 0.3827, 0.0546, 0.6794], ["S", "4e", 0.1895, 0.6639, 0.8025]], "relaxed_in": "r²SCAN+rVV10", "starting_structure": "a measured one from the Crystallography Open Database"}, "ground_state": {"method": "r²SCAN+rVV10", "program": "dft", "energy_above_hull_meV_per_atom": 223, "band_gap_eV": 3.63, "magnetic_order": "none"}, "notes_on_the_results": {"notes": ["Spin–orbit coupling doesn't change the gap in r²SCAN on this structure, and so is taken not to change HSE06's."]}, "run_times": {"this_property": ["HSE06 single point with band energies (36 atoms, 16 k-points, bands at 8 k-points): 20 s on 16 vCPUs (AMD EPYC).", "r²SCAN single point (36 atoms, 24 k-points): 14 s on 4 vCPUs (AMD EPYC).", "r²SCAN single point (36 atoms, 96 k-points): 8 s on 16 vCPUs (AMD EPYC).", "r²SCAN single point with band energies, 2 runs (36 atoms, 24 k-points): 7 s (bands at 80 k-points) and 12 s (bands at 44 k-points) on 16 vCPUs (AMD EPYC).", "r²SCAN+SOC single point with band energies (36 atoms, 24 k-points, with a search for the band edges over many further k-points): 14 s on 16 vCPUs (AMD EPYC).", "Together these used 17 vCPU-minutes.", "Of these, the runs added for a study of the band edges with spin–orbit coupling (methods run: r²SCAN, r²SCAN+SOC) used 12 vCPU-minutes.", "A calculation may also rest on runs that weren't added for it."]}}